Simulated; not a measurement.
{"formula": "RbNi(CN)2Br", "space_group": "I4/mmm", "property": "band gap and magnetic moments under pressure", "method": {"name": "r²SCAN, from cells of slightly less and more volume with the shape and atoms relaxed, at 0 K", "program": "dft", "known_error": "In our tests of r²SCAN on nine mostly stiff crystals without moments, the gap's dE/d ln V was on average 1.0 eV from the measured one and its dE/dP 7 meV per GPa, though a soft crystal's error per GPa can be many times that, and those tests say nothing of a magnet's slopes."}, "notes": ["The remaining notes are on the crystal's structure and ground state.", "r²SCAN can choose the wrong magnetic order, or give one to a crystal that really has none."], "caution": "Some of these results are doubtful; see the notes after them.", "structure": {"cell": {"a": 7.068, "c": 11.517}, "sites": [["Rb", "4d", 0, 0.5, 0.25], ["Ni", "2a", 0, 0, 0], ["Ni", "2b", 0, 0, 0.5], ["C", "8h", 0.183, 0.183, 0], ["N", "8h", 0.2992, 0.2992, 0], ["Br", "4e", 0, 0, 0.2714]], "relaxed_in": "r²SCAN", "starting_structure": "a calculated one from the Materials Project"}, "values": {"gap_slope_with_pressure_meV_per_GPa": -117, "gap_slope_with_log_volume_eV": 2.98, "least_direct_gap_slope_with_log_volume_eV": 2.19, "log_moment_slope_with_log_volume": 0.08, "hydrostatic_bulk_modulus_GPa": 25.5}, "ground_state": {"method": "r²SCAN", "program": "dft", "energy_above_hull_meV_per_atom": 178, "band_gap_eV": 1.81, "magnetic_order": "antiferromagnetic"}, "notes_on_the_results": {"notes": ["With 2% less and more volume (steps of 0.02 in ln V), and the shape and atoms relaxed, in the same magnetic order, the pressure changes by +0.56 and −0.46 GPa, which is a bulk modulus of 25.5 GPa. Each 1% of volume changes a by 0.11% and c by 0.78%.", "The r²SCAN gap changes by −59 meV when squeezed and by +60 meV when stretched, so dE/d ln V is 2.98 eV and dE/dP is −116.9 meV per GPa.", "The least direct gap changes by −43 meV when squeezed and by +45 meV when stretched, so its dE/d ln V is 2.19 eV and its dE/dP is −85.9 meV per GPa.", "The integral of the spin density's size, which is 0.16 μB per atom, changes by −0.17% when squeezed and by +0.14% when stretched, so d ln m/d ln V is 0.08.", "Its elastic constants didn't settle whether the structure is mechanically stable, and these results are for it with its symmetry kept.", "The remaining notes are on the crystal's structure and ground state.", "Without a U, the gap in r²SCAN of a compound with moments on an open d shell can be several times too narrow."]}, "run_times": {"this_property": ["r²SCAN relaxation in a fixed cell, 9 runs (28 atoms, 64 k-points, spin-polarised): from 41 s (2 steps) to 1.9 min (9 steps) on 16 vCPUs (AMD EPYC), summing to 11 min.", "r²SCAN single point with band energies, 3 runs (28 atoms, 64 k-points, bands at 16 k-points, spin-polarised): 25 to 28 s each on 16 vCPUs (AMD EPYC), summing to 80 s.", "Together these used 3.2 vCPU-hours."]}}